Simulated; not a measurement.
{"series": "Ions by the loss of Et from MEtCl4, in the gas", "what_changes": "the central atom, M", "about": "These values are gathered from the members' own records, and the series may have further members that aren't given here. A pair of members is compared in the methods that have both. The methods disagree on it if two put it in opposite orders, each by more than any stated margin, and it's otherwise too close to tell if one is within that margin. Signs are counted likewise. A percentage is null where the mean size is within the margin. Agreement between methods doesn't show that they're right.", "quantities": [{"quantity": "the threshold at 0 K of dissociative attachment, with the electron on what is lost, in eV", "methods_and_checks": ["A threshold is the least energy that an electron has to bring for the parts at rest, with no barrier or resonance calculated, and a negative one means that the step gives out energy. Single points in PySCF, in a triple-zeta basis with diffuse functions (quadruple zeta for CCSD(T)), on ωB97X-D3(BJ) structures, with a shared spin–orbit shift and, unless the value is vertical, zero-point energy. A member may never have been made. Each ion has the lowest form that any start reached. Other isomers weren't searched for, and may lie lower. Thresholds of attachment aren't checked against measurements."], "members": [{"member": "e⁻ + NbEtCl4 → NbCl4 + C2H5⁻", "ωB97M-V": 1.71, "PBE0-D3(BJ)": 1.89, "r²SCAN-D4": 1.95, "B2GP-PLYP-D3(BJ)": 2.01, "CCSD(T)": 1.87}, {"member": "e⁻ + TaEtCl4 → TaCl4 + C2H5⁻", "ωB97M-V": 2.4, "PBE0-D3(BJ)": 2.56, "r²SCAN-D4": 2.55, "B2GP-PLYP-D3(BJ)": 2.66, "CCSD(T)": 2.48}, {"member": "e⁻ + MoEtCl4 → MoCl4 + C2H5⁻", "ωB97M-V": 1.12, "PBE0-D3(BJ)": 1.29, "r²SCAN-D4": 1.31, "B2GP-PLYP-D3(BJ)": 1.41, "CCSD(T)": 1.3}], "agreement": {"margin": 0.05, "all methods": {"on_each_member's_sign": {"agree": 3, "disagree": 0}, "on_each_pair's_order": {"agree": 3, "disagree": 0}}, "PBE0-D3(BJ) against ωB97M-V": {"on_each_member's_sign": {"agree": 3, "disagree": 0}, "on_each_pair's_order": {"agree": 3, "disagree": 0}, "mean_difference": 0.17, "mean_absolute_difference_as_percent_of_the_mean_size": 9.8, "mean_absolute_difference_in_changes_between_members_as_percent_of_their_mean_size": 1.6}, "r²SCAN-D4 against ωB97M-V": {"on_each_member's_sign": {"agree": 3, "disagree": 0}, "on_each_pair's_order": {"agree": 3, "disagree": 0}, "mean_difference": 0.193, "mean_absolute_difference_as_percent_of_the_mean_size": 11.1, "mean_absolute_difference_in_changes_between_members_as_percent_of_their_mean_size": 7.0}, "B2GP-PLYP-D3(BJ) against ωB97M-V": {"on_each_member's_sign": {"agree": 3, "disagree": 0}, "on_each_pair's_order": {"agree": 3, "disagree": 0}, "mean_difference": 0.283, "mean_absolute_difference_as_percent_of_the_mean_size": 16.3, "mean_absolute_difference_in_changes_between_members_as_percent_of_their_mean_size": 3.1}, "CCSD(T) against ωB97M-V": {"on_each_member's_sign": {"agree": 3, "disagree": 0}, "on_each_pair's_order": {"agree": 3, "disagree": 0}, "mean_difference": 0.14, "mean_absolute_difference_as_percent_of_the_mean_size": 8.0, "mean_absolute_difference_in_changes_between_members_as_percent_of_their_mean_size": 7.8}}}, {"quantity": "the threshold at 0 K of dissociative ionisation, in eV", "methods_and_checks": ["A threshold is the least energy that an electron has to bring for the parts at rest, with no barrier or resonance calculated, and a negative one means that the step gives out energy. Single points in PySCF, in a triple-zeta basis with diffuse functions (quadruple zeta for CCSD(T)), on ωB97X-D3(BJ) structures, with a shared spin–orbit shift and, unless the value is vertical, zero-point energy. A member may never have been made. Each ion has the lowest form that any start reached. Other isomers weren't searched for, and may lie lower. The check that follows covers only the members that are marked as within it. On 16 measured thresholds of dissociative ionisation (of halomethanes, three hydrides and three carbonyls), ωB97M-V is off by a mean of 0.25 eV (2.1%), which passes the limit of 3% that was set beforehand, as do its trends."], "members": [{"member": "e⁻ + NbEtCl4 → NbCl4⁺ + C2H5 + 2 e⁻", "ωB97M-V": 9.39, "PBE0-D3(BJ)": 9.28, "r²SCAN-D4": 9.1, "B2GP-PLYP-D3(BJ)": 9.29, "CCSD(T)": 9.38}, {"member": "e⁻ + TaEtCl4 → TaCl4⁺ + C2H5 + 2 e⁻", "ωB97M-V": 9.41, "PBE0-D3(BJ)": 9.31, "r²SCAN-D4": 9.14, "B2GP-PLYP-D3(BJ)": 9.34, "CCSD(T)": 9.39}, {"member": "e⁻ + MoEtCl4 → MoCl4⁺ + C2H5 + 2 e⁻", "ωB97M-V": 9.85, "PBE0-D3(BJ)": 9.71, "r²SCAN-D4": 9.49, "B2GP-PLYP-D3(BJ)": 9.67, "CCSD(T)": 9.87}], "agreement": {"margin": 0.05, "all methods": {"on_each_member's_sign": {"agree": 3, "disagree": 0}, "on_each_pair's_order": {"agree": 2, "disagree": 0, "too_close_to_tell": 1}}, "PBE0-D3(BJ) against ωB97M-V": {"on_each_member's_sign": {"agree": 3, "disagree": 0}, "on_each_pair's_order": {"agree": 2, "disagree": 0, "too_close_to_tell": 1}, "mean_difference": -0.117, "mean_absolute_difference_as_percent_of_the_mean_size": 1.2, "mean_absolute_difference_in_changes_between_members_as_percent_of_their_mean_size": 8.7}, "r²SCAN-D4 against ωB97M-V": {"on_each_member's_sign": {"agree": 3, "disagree": 0}, "on_each_pair's_order": {"agree": 2, "disagree": 0, "too_close_to_tell": 1}, "mean_difference": -0.307, "mean_absolute_difference_as_percent_of_the_mean_size": 3.2, "mean_absolute_difference_in_changes_between_members_as_percent_of_their_mean_size": 19.6}, "B2GP-PLYP-D3(BJ) against ωB97M-V": {"on_each_member's_sign": {"agree": 3, "disagree": 0}, "on_each_pair's_order": {"agree": 2, "disagree": 0, "too_close_to_tell": 1}, "mean_difference": -0.117, "mean_absolute_difference_as_percent_of_the_mean_size": 1.2, "mean_absolute_difference_in_changes_between_members_as_percent_of_their_mean_size": 23.9}, "CCSD(T) against ωB97M-V": {"on_each_member's_sign": {"agree": 3, "disagree": 0}, "on_each_pair's_order": {"agree": 2, "disagree": 0, "too_close_to_tell": 1}, "mean_difference": -0.00333, "mean_absolute_difference_as_percent_of_the_mean_size": 0.2, "mean_absolute_difference_in_changes_between_members_as_percent_of_their_mean_size": 8.7}}}, {"quantity": "the threshold at 0 K of dissociative attachment, with the electron on what remains, in eV", "methods_and_checks": ["A threshold is the least energy that an electron has to bring for the parts at rest, with no barrier or resonance calculated, and a negative one means that the step gives out energy. Single points in PySCF, in a triple-zeta basis with diffuse functions (quadruple zeta for CCSD(T)), on ωB97X-D3(BJ) structures, with a shared spin–orbit shift and, unless the value is vertical, zero-point energy. A member may never have been made. Each ion has the lowest form that any start reached. Other isomers weren't searched for, and may lie lower. Thresholds of attachment aren't checked against measurements."], "members": [{"member": "e⁻ + NbEtCl4 → NbCl4⁻ + C2H5", "note": "CCSD(T) is unsure, since its triples move it by 0.64 eV for this value.", "ωB97M-V": -1.22, "PBE0-D3(BJ)": -1.04, "r²SCAN-D4": -0.91, "B2GP-PLYP-D3(BJ)": -0.83, "CCSD(T)": -0.93}, {"member": "e⁻ + TaEtCl4 → TaCl4⁻ + C2H5", "note": "The singlet of TaCl4⁻ lies too close to its triplet to be sure of its spin.", "ωB97M-V": 0.24, "PBE0-D3(BJ)": 0.38, "r²SCAN-D4": 0.41, "B2GP-PLYP-D3(BJ)": 0.58, "CCSD(T)": 0.43}, {"member": "e⁻ + MoEtCl4 → MoCl4⁻ + C2H5", "note": "CCSD(T) is unsure, since its triples move it by 0.73 eV for this value.", "ωB97M-V": -2.04, "PBE0-D3(BJ)": -1.79, "r²SCAN-D4": -1.63, "B2GP-PLYP-D3(BJ)": -1.6, "CCSD(T)": -1.76}], "agreement": {"margin": 0.05, "all methods": {"on_each_member's_sign": {"agree": 3, "disagree": 0}, "on_each_pair's_order": {"agree": 3, "disagree": 0}}, "PBE0-D3(BJ) against ωB97M-V": {"on_each_member's_sign": {"agree": 3, "disagree": 0}, "on_each_pair's_order": {"agree": 3, "disagree": 0}, "mean_difference": 0.19, "mean_absolute_difference_as_percent_of_the_mean_size": 16.3, "mean_absolute_difference_in_changes_between_members_as_percent_of_their_mean_size": 4.8}, "r²SCAN-D4 against ωB97M-V": {"on_each_member's_sign": {"agree": 3, "disagree": 0}, "on_each_pair's_order": {"agree": 3, "disagree": 0}, "mean_difference": 0.297, "mean_absolute_difference_as_percent_of_the_mean_size": 25.4, "mean_absolute_difference_in_changes_between_members_as_percent_of_their_mean_size": 10.5}, "B2GP-PLYP-D3(BJ) against ωB97M-V": {"on_each_member's_sign": {"agree": 3, "disagree": 0}, "on_each_pair's_order": {"agree": 3, "disagree": 0}, "mean_difference": 0.39, "mean_absolute_difference_as_percent_of_the_mean_size": 33.4, "mean_absolute_difference_in_changes_between_members_as_percent_of_their_mean_size": 4.4}, "CCSD(T) against ωB97M-V": {"on_each_member's_sign": {"agree": 3, "disagree": 0}, "on_each_pair's_order": {"agree": 3, "disagree": 0}, "mean_difference": 0.253, "mean_absolute_difference_as_percent_of_the_mean_size": 21.7, "mean_absolute_difference_in_changes_between_members_as_percent_of_their_mean_size": 4.4}}}]}